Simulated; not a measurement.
{"formula": "SrCr3Ti4O12", "space_group": "Im-3", "property": "magnetic ground state among collinear orders", "method": {"name": "r²SCAN+U (U = 1 eV on Cr and 1.4 eV on Ti)", "program": "dft", "known_error": "On oxides and halides with a U in our tests, it told rightly whether a magnet has a net moment or is an antiferromagnet in 158 of 184, missed measured ordered moments by 0.3 μB on average, and gave an order to 10 of 11 that really have none. Its competing phases and elements may have used any of our builds. Put on one zero, their energies agreed within 0.13 meV per atom in nine of ten, but about one magnetic run in fifty ended in another state."}, "notes": ["The moments are spins alone, and a site's is that within a sphere whose radius is about 0.4 of its atom's shortest bond.", "In our tests on oxides, the gap in r²SCAN with a U missed measured ones by 0.5 eV on average, and was about as often too wide as too narrow."], "caution": "Some of these results are doubtful; see the notes after them.", "values": {"magnetic_order": "antiferromagnetic", "kind_of_order_is_decided_in_this_method": true, "net_moment_μB_per_formula_unit": 0.0, "site_moments_μB": {"Cr": [3.09, -3.09]}, "list_of_orders": [{"order": "the ground state's order (spins opposed in all of the Cr–Cr pairs at 3.76 Å)", "energy_meV_per_magnetic_atom": -2.0}, {"order": "parallel spins", "energy_meV_per_magnetic_atom": 0}, {"order": "spins opposed in 1/3 of the Cr–Cr pairs at 3.76 Å", "energy_meV_per_magnetic_atom": 3.0}, {"order": "spins opposed in 2/3 of the Cr–Cr pairs at 3.76 Å", "energy_meV_per_magnetic_atom": 3.4}]}, "structure": {"cell": {"a": 7.511}, "sites": [["Sr", "2a", 0, 0, 0], ["Cr", "6b", 0, 0.5, 0.5], ["Ti", "8c", 0.25, 0.25, 0.25], ["O", "24g", 0, 0.1855, 0.3004]], "relaxed_in": "r²SCAN+U (U = 1 eV on Cr and 1.4 eV on Ti)", "starting_structure": "a calculated one from the Open Quantum Materials Database"}, "ground_state": {"method": "r²SCAN+U", "program": "dft", "energy_above_hull_meV_per_atom": 38}, "notes_on_the_results": {"notes": ["By their coarse meshes of k-points, the list's energies can be several meV off.", "The lowest calculated mixture of competing phases rests on the fitted energy of Cr, with which that metal's compounds are usually off by 0.1 eV for each of its atoms, and seldom by over 0.3. Alloys and other metal-rich compounds of Cr are left out in r²SCAN+U, and one of them might lower the mixture.", "Spins are opposed in all of the Cr–Cr pairs at 3.76 Å and in none at 5.31 Å. The spins form alternating (111) layers, 2.2 Å apart.", "This is the lowest state found from four collinear starts. The list's distances and energies, per Cr, are from rougher runs with fewer k-points, on the structure relaxed from parallel spins. With the full k-points, and relaxed only where that promised a gain, this state lies 1.9 meV per Cr below parallel spins. Relaxing this order promised next to no gain, so its structure is the one to which the parallel start relaxed.", "The electrons with a U may settle in several states, and this is the lowest that a search found in this cell."]}}